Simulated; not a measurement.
{"material": "amorphous Zr₅₅Y₄₅ oxide", "nominal_atomic_percent": {"O": 63.96, "Y": 16.22, "Zr": 19.82}, "how_its_cells_were_made": "The learned potential PET-MAD-S 1.6 cooled 6 melts of about 99 atoms (starting temperature 4000 to 4400 K) at 96 to 820 K/ps, with its pressure corrected to DFT's, to 45% of their starting temperature, and then to 300 K in a few ps. VASP, in r²SCAN+rVV10 without spin, then relaxed each glass's atoms and volume at 0 K. Springs kept the hot anions from pairing. So fast a quench leaves more disorder than a real glass has, and the composition may really crystallise or unmix.", "remarks": ["Some of these results are doubtful; see the notes after them."], "cell": "Number 2 of 5. One cell's values scatter about the glass's.", "atoms_in_the_cell": {"O": 64, "Y": 16, "Zr": 20}, "structure": {"method": "A learned potential's quench, last relaxed in r²SCAN+rVV10 by our DFT code.", "cubic_cell_side_angstrom": 10.996, "positions_angstrom": {"O": [[0.95, 6.17, 8.35], [5.11, 1.6, 6.45], [3.13, 7.76, 4.84], [6.77, 1.63, 0.48], [8.89, 10.35, 3.18], [9.74, 4.5, 8.98], [6.86, 5.12, 9.24], [7.54, 10.24, 8.97], [7.65, 2.02, 9.03], [4.88, 6.95, 2.35], [7.15, 0.11, 4.91], [2.81, 1.43, 3.54], [3.67, 9.92, 0.28], [1.17, 10.32, 3.29], [8.6, 7.46, 3.72], [6.77, 8.15, 7.57], [2.5, 1.69, 6.2], [7.57, 7.08, 0.82], [2.62, 4.14, 5.71], [5.79, 7.16, 5.13], [10.8, 4.34, 3.23], [8.8, 10.28, 6.46], [1.71, 0.17, 8.87], [8.18, 2.06, 6.21], [4.89, 2.38, 9.19], [5.28, 4.22, 6.35], [5.23, 3.99, 0.86], [10.83, 1.43, 6.07], [3.82, 1.44, 1.06], [1.61, 6.63, 2.45], [4.67, 9.91, 8.82], [9.33, 9.77, 0.44], [9.39, 7.49, 6.6], [3.03, 10.32, 6.24], [8.03, 4.61, 3.33], [0.66, 9.38, 5.81], [1.78, 8.11, 10.52], [2.46, 8.21, 7.92], [10.51, 5.89, 0.21], [1.16, 0.02, 0.65], [5.37, 1.91, 3.67], [5.18, 4.46, 3.55], [6.67, 9.03, 3.02], [8.13, 4.82, 6.09], [4.28, 6.36, 7.31], [6.68, 10.11, 0.44], [2.92, 8.78, 2.49], [8.05, 1.96, 3.45], [4.54, 10.54, 3.13], [0.49, 6.79, 5.06], [2.21, 5.45, 10.91], [10.64, 8.53, 2.14], [0.66, 2.68, 8.69], [5.29, 9.74, 5.36], [7.97, 4.2, 0.54], [8.65, 7.56, 9.57], [2.82, 4.3, 8.61], [9.73, 1.3, 0.73], [10.79, 8.9, 8.53], [0.5, 3.27, 0.31], [2.44, 3.91, 2.71], [4.43, 7.31, 10.03], [9.91, 0.75, 9.17], [10.61, 1.48, 3.34]], "Y": [[6.39, 8.43, 9.97], [3.98, 5.64, 4.97], [5.01, 0.5, 10.49], [6.65, 0.34, 2.72], [9.27, 3.1, 2.13], [6.82, 3.35, 4.81], [10.69, 8.1, 10.73], [3.24, 7.24, 0.96], [6.88, 0.57, 7.18], [9.51, 2.6, 7.85], [4.41, 8.56, 6.86], [6.5, 5.45, 2.04], [9.47, 5.75, 4.65], [7.45, 8.81, 5.14], [1.31, 2.73, 4.46], [6.59, 5.9, 7.13]], "Zr": [[4.14, 0.57, 5.03], [1.28, 8.26, 3.74], [0.49, 7.65, 6.9], [1.28, 0.1, 6.81], [6.34, 3.34, 10.21], [8.38, 8.51, 2.05], [1.04, 4.92, 1.68], [8.65, 5.61, 10.27], [10.58, 10.76, 2.07], [3.73, 3.15, 7.16], [3.04, 6.33, 8.86], [8.86, 8.91, 7.97], [8.24, 0.44, 10.52], [4.2, 2.98, 2.39], [2.73, 9.54, 9.51], [0.42, 1.39, 10.28], [9.13, 0.8, 4.83], [2.81, 10.84, 2.02], [4.72, 8.5, 3.63], [0.78, 4.49, 9.55]]}}, "density": {"method": "The volume that VASP's r²SCAN+rVV10 gave after the learned potential's quench.", "known_error": "It was 4% from the measured density (root mean square) in 45 oxide glasses and dense films.", "g_per_cm3": 5.33}, "thermal_conductivity": {"method": "Calculated by the harmonic theory of Allen and Feldman, in r²SCAN+rVV10 without spin, by our plane-wave PAW DFT code. That relaxed the cell's atoms again at its volume, to 0.003 eV/Å, and found its force constants by perturbation theory, at 500 eV and Γ. They were interpolated to 4×4×4 wavevectors, with the long-ranged forces of the Born charges. A mode's diffusivity sums its couplings to the others by the heat flux, and we gave that sum's delta function a Gaussian's standard deviation of 1.1 meV, which is four spacings of the lower half of the modes. The modes have Bose–Einstein statistics, and the structure is frozen at every temperature. Anharmonicity, the long free paths of sound waves, any electrons' heat and a film's interfaces are left out.", "known_error": "It usually reads low, and it failed its check on films. For about 55 bulk oxide glasses at room temperature, it gave a median 0.8 of the measured value, and 0.65 to 1.1 for eight in ten. About a quarter of those were measured as diffusivities, which we multiplied by our own heat capacities. For 19 oxide and nitride films the median was 0.8 too, but that range was 0.5 to 1.6, and it predicted the changes between one laboratory's films no better than assuming none. In–Zn and In–Ga–Zn oxides read 0.45 to 0.75, and no oxide of Hf or Zr could be checked. Other temperatures are nearly unchecked, and the cold values can be much lower still, as Si₃N₄'s was at 100 K.", "at_300_k_w_per_m_k": 0.976, "along_x_y_and_z_at_300_k_w_per_m_k": [0.978, 1.05, 0.902], "by_temperature_w_per_m_k": {"100 K": 0.483, "150 K": 0.682, "200 K": 0.82, "250 K": 0.913, "300 K": 0.976, "400 K": 1.05, "500 K": 1.09, "600 K": 1.12}}, "dielectric_response": {"method": "Perturbation theory in r²SCAN+rVV10 by our DFT code, on a shifted 2×2×2 mesh, with the ions' part from the harmonic modes at Γ. One soft mode can dominate that part in a cell.", "known_error": "These weren't themselves checked against measurements. In 356 oxide cells both constants were a median 2% above those of a method in VASP, whose static constant erred by about 25% against measured oxides. That one was 1.6 to 1.8 times too high for five of nine films with much La or Zr, and only 0.4 to 0.6 of the four highest measured constants, those of Nb₂O₅, SrTa₂O₆, LaLuO₃ and a bismuth borate.", "electronic_dielectric_constant": 4.31, "static_dielectric_constant": 19.3, "mean_born_charges_e": {"O": -2.5, "Y": 3.8, "Zr": 4.96}}, "notes_on_the_results": {"remarks": ["3 of the 6 melts showed Bragg peaks at first, and ended amorphous only when cooled again, faster.", "1 of the 6 melts ended with crystallites or stacked layers, and is left out."]}, "run_times": ["r²SCAN+rVV10 relaxation, perturbation theory with a field and Allen–Feldman sums in our DFT code (100 atoms): 575 s on 16 vCPUs (AMD EPYC)."]}